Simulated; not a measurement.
{"material": "amorphous Al₀.₇Mg₀.₃O₁.₃₅ on GaAs", "family": "amorphous insulators on silicon, germanium and other cubic channels", "design": {"channel": "GaAs", "host": "Al", "guest": "Mg", "share": 0.3, "nitrogen": 0}, "what": "one cell of amorphous Al₀.₇Mg₀.₃O₁.₃₅", "formula": "Al38Mg16O73", "method": "Quenched from the melt with the learned potential PET-MAD, which also gave the vibrations, and relaxed with its cell in r²SCAN (our DFT code). The gap with vibrations is from one snapshot, so its difference from the gap at rest is noisy. A gap is at Γ. It passes over one filled level for every 20 anions, and up to as many empty ones that are spread over fewer than ten atoms. Our DFT code is version 0.2.0, and VASP is version 6.6.1, in our patched build r10. PET-MAD gives forces in two ways, as the gradient of its energy and by a quicker direct prediction, which needn't agree with it. This cell was quenched with the gradient, and the glasses in the method's own check against measurements with the direct forces. The optical permittivity is from r²SCAN in VASP.", "check_against_measurements": {"summary": "This method failed its check, against internal photoemission from one group on 12 channels and photoemission from seven groups on silicon. Between channels, a change in the insulator's conduction edge over the channel's valence edge was 0.68 eV off (root mean square), where 0.5 was allowed and predicting no change gives 0.70. A change of insulator was 0.69 eV off for electrons, against 0.64, and 0.87 for holes, against 0.92. Without silica, both were about twice as far off as predicting no change. Against internal photoemission, the conduction edges of insulators other than silica lay 0.5 eV too low on silicon, on average, and 0.5 eV too high on germanium. Barriers for holes were 0.7 eV too high on average, and Al₂O₃'s and HfO₂'s on silicon 0.9 to 2.3 eV too high. Nine of the alloy channels weren't compared, SiGe among them. The channel's gap, which the barrier for electrons subtracts, is unchecked, as are the density, the permittivity and the bonds.", "properties": {}}, "caveats": ["By our own rule, a cell is partly crystallised if its cations' strongest Bragg peak is over half a perfect crystal's. Glassy ones have 0.15 to 0.4 of it, and some lie between.", "The hybrid's gaps of these glasses can miss those of real films by about 2 eV either way. Silica's is 9.9 eV against a measured 8.9 (Afanas'ev and Stesmans, 2000)."], "quench_ps": 14.4, "partly_crystallised": false, "density_g_cm3": 2.782, "optical_permittivity_zz": 2.599, "gap_ev": {"r2scan": 4.175, "hse06": 5.242, "dielectric_dependent_pbe0": 7.315, "dielectric_dependent_pbe0_with_vibrations": 6.883}, "cations": {"Al": {"anions_around": 4.184, "median_bond_angstrom": 1.777}, "Mg": {"anions_around": 4.438, "median_bond_angstrom": 2.018}}, "largest_force_left_ev_angstrom": 0.031, "structure_from_learned_potential": {"lattice_angstrom": [[11.546, 0.0, 0.0], [0.0, 11.546, 0.0], [0.0, 0.0, 11.546]], "sites_fractional": [["Al", 0.394, 0.6921, 0.1746], ["O", 0.473, 0.5791, 0.2357], ["O", 0.4293, 0.3468, 0.38], ["Mg", 0.4186, 0.2637, 0.2344], ["Al", 0.6232, 0.9645, 0.9141], ["Al", 0.9603, 0.5051, 0.4896], ["O", 0.7018, 0.0872, 0.8951], ["Al", 0.3777, 0.916, 0.3342], ["O", 0.0963, 0.1522, 0.4141], ["O", 0.2681, 0.8669, 0.0527], ["O", 0.1407, 0.9719, 0.2362], ["O", 0.1567, 0.966, 0.6396], ["Al", 0.8135, 0.3592, 0.9506], ["O", 0.8825, 0.6349, 0.4724], ["Al", 0.3051, 0.468, 0.1235], ["O", 0.4177, 0.9996, 0.2124], ["Al", 0.0195, 0.8244, 0.9428], ["O", 0.2005, 0.3402, 0.4915], ["O", 0.3309, 0.6123, 0.4307], ["O", 0.2111, 0.7925, 0.476], ["O", 0.6715, 0.3818, 0.8965], ["Al", 0.3142, 0.1804, 0.7889], ["Mg", 0.2441, 0.4683, 0.8766], ["O", 0.0412, 0.8141, 0.093], ["O", 0.2069, 0.3835, 0.0437], ["O", 0.0728, 0.3291, 0.2608], ["O", 0.6941, 0.4941, 0.5971], ["O", 0.049, 0.9753, 0.9305], ["Mg", 0.0457, 0.3938, 0.7325], ["Al", 0.1361, 0.2145, 0.5513], ["O", 0.7257, 0.9412, 0.4886], ["O", 0.6509, 0.9375, 0.2487], ["Mg", 0.0196, 0.9972, 0.1171], ["Al", 0.4135, 0.5028, 0.3633], ["Al", 0.7702, 0.7189, 0.8266], ["O", 0.856, 0.0059, 0.0799], ["Al", 0.2897, 0.0068, 0.5768], ["Al", 0.407, 0.9187, 0.0774], ["O", 0.4606, 0.2292, 0.8334], ["O", 0.8392, 0.7802, 0.2489], ["Al", 0.6295, 0.5264, 0.8761], ["O", 0.6842, 0.8375, 0.9778], ["O", 0.8444, 0.0653, 0.638], ["Al", 0.1907, 0.6635, 0.3938], ["Al", 0.8287, 0.4377, 0.1856], ["Al", 0.8673, 0.0062, 0.4945], ["O", 0.3432, 0.0225, 0.807], ["O", 0.3115, 0.6126, 0.067], ["Al", 0.6875, 0.2826, 0.2756], ["O", 0.8752, 0.1319, 0.4079], ["Al", 0.8078, 0.6708, 0.3472], ["O", 0.7812, 0.5596, 0.8124], ["Al", 0.1007, 0.8487, 0.5624], ["O", 0.2884, 0.6264, 0.7938], ["O", 0.2978, 0.0191, 0.4179], ["O", 0.9198, 0.1537, 0.8674], ["O", 0.677, 0.7139, 0.4157], ["Mg", 0.3596, 0.2953, 0.5238], ["O", 0.0622, 0.1674, 0.0722], ["Al", 0.4379, 0.9134, 0.7624], ["O", 0.9639, 0.8874, 0.508], ["Al", 0.6185, 0.62, 0.529], ["O", 0.1758, 0.1535, 0.8446], ["O", 0.4357, 0.8008, 0.8757], ["O", 0.0906, 0.5338, 0.8301], ["Al", 0.5534, 0.4906, 0.1369], ["Al", 0.1513, 0.2722, 0.1381], ["O", 0.871, 0.5596, 0.2605], ["Al", 0.6402, 0.8662, 0.3887], ["Al", 0.0578, 0.129, 0.9259], ["O", 0.6706, 0.298, 0.4265], ["O", 0.9053, 0.7268, 0.9099], ["Mg", 0.9354, 0.5483, 0.9024], ["O", 0.492, 0.3422, 0.6146], ["O", 0.4858, 0.7847, 0.0967], ["O", 0.6169, 0.6812, 0.8375], ["O", 0.2907, 0.3464, 0.7658], ["O", 0.4909, 0.4933, 0.8151], ["O", 0.0648, 0.7247, 0.6477], ["O", 0.7892, 0.7982, 0.7026], ["O", 0.2589, 0.1953, 0.223], ["O", 0.1251, 0.7046, 0.2621], ["O", 0.5798, 0.1875, 0.2179], ["Mg", 0.6061, 0.2276, 0.9217], ["Al", 0.8107, 0.4448, 0.7019], ["O", 0.2816, 0.1601, 0.6119], ["Mg", 0.766, 0.8766, 0.1364], ["Al", 0.1581, 0.412, 0.3633], ["Mg", 0.8084, 0.2551, 0.5085], ["O", 0.385, 0.8973, 0.6215], ["O", 0.7711, 0.2433, 0.0354], ["O", 0.9086, 0.382, 0.8345], ["Mg", 0.9016, 0.7458, 0.594], ["Mg", 0.2872, 0.7353, 0.939], ["O", 0.9398, 0.3579, 0.4505], ["O", 0.3189, 0.7965, 0.2575], ["O", 0.4396, 0.3904, 0.1133], ["O", 0.1424, 0.7861, 0.8592], ["O", 0.584, 0.9449, 0.7692], ["O", 0.9442, 0.4916, 0.6391], ["O", 0.8716, 0.4669, 0.0434], ["Mg", 0.973, 0.6916, 0.1955], ["Mg", 0.4555, 0.6497, 0.7583], ["Al", 0.8211, 0.1134, 0.9825], ["Al", 0.1417, 0.6638, 0.7632], ["O", 0.5153, 0.6893, 0.6105], ["O", 0.0973, 0.5398, 0.4256], ["Mg", 0.3911, 0.7546, 0.5182], ["O", 0.2698, 0.465, 0.2716], ["Al", 0.5639, 0.7355, 0.972], ["O", 0.5469, 0.5185, 0.4417], ["Al", 0.5942, 0.3944, 0.5151], ["Al", 0.8952, 0.1861, 0.717], ["Al", 0.4465, 0.3625, 0.7575], ["Al", 0.1966, 0.0875, 0.3176], ["O", 0.7924, 0.2922, 0.6699], ["O", 0.0324, 0.2361, 0.6593], ["O", 0.5927, 0.584, 0.023], ["O", 0.5271, 0.0097, 0.0301], ["O", 0.4895, 0.8571, 0.4108], ["Al", 0.564, 0.0419, 0.185], ["O", 0.6716, 0.4202, 0.1995], ["Mg", 0.7158, 0.9446, 0.6622], ["O", 0.8413, 0.2967, 0.2514], ["Al", 0.9621, 0.2478, 0.3446], ["Al", 0.1764, 0.8297, 0.182], ["Mg", 0.1795, 0.967, 0.8118]]}, "structure_after_r2scan": {"lattice_angstrom": [[11.843, -0.138, 0.064], [-0.138, 11.394, 0.167], [0.064, 0.167, 11.425]], "sites_fractional": [["Al", 0.3936, 0.6972, 0.1753], ["O", 0.4688, 0.5823, 0.2379], ["O", 0.424, 0.3441, 0.3818], ["Mg", 0.4117, 0.2575, 0.2385], ["Al", 0.6332, 0.962, 0.9014], ["Al", 0.9548, 0.5097, 0.4869], ["O", 0.7209, 0.0791, 0.8705], ["Al", 0.3896, 0.9214, 0.3257], ["O", 0.1149, 0.1168, 0.4482], ["O", 0.2752, 0.8686, 0.0503], ["O", 0.1416, 0.9696, 0.2394], ["O", 0.164, 0.958, 0.6474], ["Al", 0.8024, 0.3607, 0.9494], ["O", 0.8879, 0.6451, 0.469], ["Al", 0.2998, 0.4678, 0.127], ["O", 0.4253, 0.0041, 0.197], ["Al", 0.021, 0.8216, 0.9456], ["O", 0.1998, 0.3331, 0.4978], ["O", 0.3287, 0.6091, 0.4356], ["O", 0.2085, 0.7889, 0.4815], ["O", 0.6686, 0.3809, 0.8849], ["Al", 0.3224, 0.1733, 0.7937], ["Mg", 0.2396, 0.4576, 0.8729], ["O", 0.0477, 0.8152, 0.0961], ["O", 0.2035, 0.3831, 0.0468], ["O", 0.0693, 0.3212, 0.2675], ["O", 0.6899, 0.4969, 0.5983], ["O", 0.0502, 0.9725, 0.9265], ["Mg", 0.0319, 0.4, 0.7297], ["Al", 0.1419, 0.2039, 0.5666], ["O", 0.7343, 0.946, 0.4808], ["O", 0.6534, 0.9409, 0.2405], ["Mg", 0.0174, 0.9931, 0.1246], ["Al", 0.4106, 0.5016, 0.3675], ["Al", 0.7683, 0.7272, 0.8343], ["O", 0.8605, 0.0032, 0.0738], ["Al", 0.2894, 0.0034, 0.5721], ["Al", 0.4136, 0.9242, 0.0613], ["O", 0.4665, 0.2217, 0.8371], ["O", 0.8472, 0.7941, 0.2518], ["Al", 0.6274, 0.5284, 0.8706], ["O", 0.6882, 0.8323, 0.9688], ["O", 0.847, 0.0786, 0.623], ["Al", 0.1923, 0.6603, 0.3984], ["Al", 0.8082, 0.4545, 0.1826], ["Al", 0.8778, 0.0077, 0.4858], ["O", 0.35, 0.0141, 0.8225], ["O", 0.312, 0.6156, 0.0718], ["Al", 0.6756, 0.2882, 0.2785], ["O", 0.8846, 0.1354, 0.3933], ["Al", 0.8075, 0.6812, 0.3493], ["O", 0.7787, 0.5666, 0.8117], ["Al", 0.1006, 0.8477, 0.5658], ["O", 0.2859, 0.624, 0.7941], ["O", 0.3118, 0.0169, 0.4132], ["O", 0.9303, 0.1555, 0.866], ["O", 0.6774, 0.7175, 0.4145], ["Mg", 0.3581, 0.296, 0.532], ["O", 0.0618, 0.1645, 0.073], ["Al", 0.4401, 0.9135, 0.7609], ["O", 0.9677, 0.8894, 0.5128], ["Al", 0.6125, 0.6208, 0.5276], ["O", 0.1862, 0.1476, 0.8513], ["O", 0.438, 0.7954, 0.8742], ["O", 0.0885, 0.5271, 0.831], ["Al", 0.5412, 0.4923, 0.1383], ["Al", 0.1489, 0.2667, 0.1428], ["O", 0.8616, 0.5697, 0.2588], ["Al", 0.6435, 0.8723, 0.3856], ["Al", 0.0634, 0.1268, 0.925], ["O", 0.6689, 0.2941, 0.4319], ["O", 0.9047, 0.728, 0.9148], ["Mg", 0.9305, 0.5513, 0.8993], ["O", 0.4941, 0.3365, 0.6181], ["O", 0.4879, 0.7888, 0.0922], ["O", 0.6162, 0.684, 0.8313], ["O", 0.3017, 0.3404, 0.7685], ["O", 0.491, 0.4935, 0.8151], ["O", 0.0613, 0.7224, 0.6554], ["O", 0.7951, 0.8102, 0.7086], ["O", 0.2523, 0.1937, 0.2301], ["O", 0.131, 0.7029, 0.2643], ["O", 0.5754, 0.1899, 0.2205], ["Mg", 0.616, 0.2157, 0.9061], ["Al", 0.8035, 0.4472, 0.7036], ["O", 0.2888, 0.1539, 0.6221], ["Mg", 0.7668, 0.8761, 0.1326], ["Al", 0.1559, 0.4061, 0.37], ["Mg", 0.8039, 0.2411, 0.5126], ["O", 0.3843, 0.8978, 0.6222], ["O", 0.7596, 0.2321, 0.0231], ["O", 0.8998, 0.3856, 0.8355], ["Mg", 0.9024, 0.7441, 0.603], ["Mg", 0.2879, 0.7325, 0.9399], ["O", 0.922, 0.3649, 0.4457], ["O", 0.3231, 0.7998, 0.2603], ["O", 0.4296, 0.3911, 0.1177], ["O", 0.1431, 0.7785, 0.8676], ["O", 0.5835, 0.9467, 0.7596], ["O", 0.9341, 0.4982, 0.6378], ["O", 0.8529, 0.4721, 0.0395], ["Mg", 0.9781, 0.6998, 0.2071], ["Mg", 0.4521, 0.6488, 0.7574], ["Al", 0.8263, 0.1099, 0.9726], ["Al", 0.1428, 0.6617, 0.7669], ["O", 0.5114, 0.6895, 0.6064], ["O", 0.0952, 0.5343, 0.4297], ["Mg", 0.3899, 0.7566, 0.5165], ["O", 0.2644, 0.4629, 0.2761], ["Al", 0.5612, 0.7335, 0.9672], ["O", 0.5435, 0.5161, 0.4434], ["Al", 0.5956, 0.3927, 0.519], ["Al", 0.8969, 0.1893, 0.7175], ["Al", 0.4515, 0.3589, 0.7625], ["Al", 0.1965, 0.0795, 0.329], ["O", 0.7926, 0.2923, 0.672], ["O", 0.034, 0.2404, 0.6649], ["O", 0.5877, 0.5824, 0.02], ["O", 0.5424, 0.0142, 0.0169], ["O", 0.4962, 0.8633, 0.4071], ["Al", 0.5699, 0.0463, 0.1742], ["O", 0.6579, 0.4283, 0.2031], ["Mg", 0.7207, 0.9521, 0.657], ["O", 0.8241, 0.3088, 0.2412], ["Al", 0.9384, 0.2684, 0.3305], ["Al", 0.1831, 0.832, 0.1822], ["Mg", 0.187, 0.9628, 0.8206]]}, "run_times": ["r²SCAN and HSE06 on the channel's crystal in our DFT code (8 atoms): 46 s on 16 vCPUs (Intel Xeon).", "melt and quench of the insulator on the channel with PET-MAD, 10 runs (255 atoms): 782 to 1,379 s each on 16 vCPUs (AMD EPYC, Intel Xeon).", "r²SCAN relaxation of the stack in our DFT code, 10 runs (255 atoms): 209 to 495 s each on 16 vCPUs (Intel Xeon).", "melt, quench and vibrations of the glass with PET-MAD, on its energy's gradient, 6 runs (127 atoms): 3,859 to 5,765 s each on 4 vCPUs (AMD EPYC).", "r²SCAN relaxation of the glass in our DFT code, 6 runs (127 atoms): 131 to 364 s each on 16 vCPUs (AMD EPYC, Intel Xeon).", "levels of the glass in our DFT code, once with HSE06 and twice with dielectric-dependent PBE0, 6 runs (127 atoms): 166 to 451 s each on 16 vCPUs (AMD EPYC, Intel Xeon)."]}